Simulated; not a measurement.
{"formula": "CdCON2H4Cl2", "space_group": "P-1", "property": "point defect", "of": {"defect": "Cl vacancy", "site": ["Cl", "2i", 0.2933, 0.5015, 0.6816]}, "method": {"name": "r²SCAN+rVV10 supercell at one k-point, searched from several starting structures in PBEsol, corrected for its size, and set against HSE06's band edges", "program": "VASP 6.6.1, with our DFT code for the band edges and the permittivity, and pydefect 0.10.1 for the correction", "known_error": "Seven anion vacancies' levels were 0.6 eV from measured ones on average; formation energies were 0.5 eV off for Schottky and Frenkel pairs, nearly all in halides, and a like calculation of neutral oxygen vacancies was 0.8 eV off."}, "notes": ["The remaining notes are on the crystal's structure and ground state.", "The gap in r²SCAN+rVV10 is typically 20 to 30% too narrow, by our tests."], "caution": "Some of these results are doubtful; see the notes after them.", "structure": {"cell": {"a": 3.739, "b": 8.072, "c": 9.648, "alpha": 76.63, "beta": 85.81, "gamma": 83.45}, "sites": [["Cd", "2i", 0.2633, 0.3823, 0.1828], ["C", "2i", 0.3221, 0.9713, 0.3135], ["O", "2i", 0.2145, 0.1228, 0.3245], ["N", "2i", 0.2288, 0.8386, 0.4151], ["N", "2i", 0.4802, 0.0613, 0.8011], ["H", "2i", 0.0828, 0.8579, 0.5041], ["H", "2i", 0.3343, 0.7182, 0.4134], ["H", "2i", 0.3727, 0.182, 0.801], ["H", "2i", 0.3698, 0.964, 0.8697], ["Cl", "2i", 0.19, 0.695, 0.9894], ["Cl", "2i", 0.2933, 0.5015, 0.6816]], "relaxed_in": "r²SCAN+rVV10", "starting_structure": "a measured one from the Crystallography Open Database"}, "values": {"host_band_gap_eV": 5.25, "stable_charges": [1, -1], "transition_levels": [{"charges": "+1/-1", "above_valence_band_eV": 3.17, "below_conduction_band_eV": 2.09}], "formation_energy_with_fermi_level_at_valence_band_top_eV": {"+1": -1.44, "0": 1.96, "-1": 4.9}, "formation_energy_with_fermi_level_in_mid_gap_eV": 1.19, "growth_for_these_energies": {"chemical_potentials_from_elements_at_0_K_eV": {"Cl": -1.72}, "in_equilibrium_with": ["the phases into which the crystal would decompose, in its place", "solid NH₄Cl from the Materials Project", "solid Cd(NH₃)₂Cl₂ from the Materials Project", "solid NH₄CdCl₃ from the Materials Project"]}, "capture_of_a_carrier": {"charge_before": -1, "captures": "hole", "zero_phonon_line_eV": 2.94, "relaxation_energy_eV": 1.3, "mean_phonon_energy_meV": 36, "huang_rhys_factor": null, "classical_barrier_to_nonradiative_capture_eV": 0.52, "emission_peak_if_radiative_eV": 1.64, "emission_width_at_300_K_eV": 0.66}}, "ground_state": {"method": "r²SCAN+rVV10", "program": "our DFT code", "energy_above_hull_meV_per_atom": 11, "magnetic_order": "none"}, "notes_on_the_results": {"notes": ["Charges from +1 to −1 were calculated, in a supercell of 88 atoms whose images lie 10.4 Å apart. There, at one mean-value k-point, away from Γ, VASP relaxed eight defect structures with PBEsol, and then, with r²SCAN+rVV10, the best at each charge that the defect held. A relaxation stops, often at its first step in the second functional, once it is predicted to gain under 4 meV more in the first or 8 meV in the second, and that gain is counted. One that runs out of steps may have up to 50 meV left. The size correction (after Kumagai and Oba) uses a static permittivity of 4.6 to 6.9 by axis. Of two sites it is on the one that is lowest at a charge of +1, by 0.03 eV in PBEsol. Its other charges were started only there, and on another site its levels may differ.", "Aligned by the mean electrostatic potential, HSE06's valence-band top lies 0.66 eV below r²SCAN+rVV10's, and its conduction-band bottom 0.32 eV above r²SCAN+rVV10's, whose gap is 4.28 eV with the supercell's settings. Unless it is said below, a deep level stays put while those edges move, so its depth changes by that edge's shift.", "The level (+1/−1) takes more than one electron at once (negative U), and there the charge 0 lies 0.23 eV higher.", "At a charge of +1, its 3 nearest H (at first 2.43 to 2.77 Å away) move about 0.05 Å outwards, and its 2 nearest Cd (at first 2.57 Å away) move about 0.35 Å outwards. At a charge of −1, its 3 nearest H (at first 2.43 to 2.77 Å away) move about 0.05 Å outwards, and its 2 nearest Cd (at first 2.57 Å away) move about 0.8 Å inwards.", "By these energies the crystal can't form from Cl₂, H₂, N₂ and O₂ at 1000 K and 1 bar (−1.20 eV for Cl, −0.71 eV for H, −1.03 eV for N and −1.10 eV for O), so, of the growths that its competing phases allow, the one that needs the least of those gases is taken, whether or not it is the best. These energies put the crystal 8 meV per atom above its competing phases of other formulas, which is within the functional's error, so it is taken as level with them, which narrows the chemical potentials' range or fixes them.", "At a charge of −1 the defect can capture a hole from the valence-band top, which frees 2.94 eV. The atoms then move, by 10.8 amu^½ Å in mass-weighted distance, and give 1.30 eV to phonons, so the emission peaks at 1.64 eV. Of that relaxation, 0.29 eV is the correction for the cell's size, mostly for the ions' polarisation beyond it. The motion and its forces are only those within the cell. By the forces that set off that motion, the phonons' mean energy is 36 meV, and so the Huang–Rhys factor is 36. That makes the band 0.51 eV wide at half its height in the cold, and 0.66 eV at 300 K. The two states' parabolas cross 0.52 eV up, which is the classical barrier to capture without light. Any error in HSE06's gap passes into these energies. This capture is at the level (0/−1), 2.94 eV above the valence-band top and 2.32 eV below the conduction-band bottom. That isn't among the levels above, since the state at a charge of 0 misses being stable by 0.23 eV where it comes nearest. In that state, with one unpaired electron and 69% of the atoms' spin on two Cd and one Cl, its 3 nearest H (at first 2.43 to 2.77 Å away) move about 0.05 Å outwards, and its 2 nearest Cd (at first 2.57 Å away) move about 0.25 Å inwards. Stiff modes rule the phonons' mean energy, and far softer ones the atoms' motion, so that Huang–Rhys factor can't be trusted. The hole is taken from its band's edge, though by this method it first traps itself in this crystal, by 0.77 eV, which would lower the zero-phonon line by as much. In our tests in GaN, this method's emission peaks were 0.15 to 0.9 eV too low.", "With the Fermi level less than 1.44 eV above the valence-band top, or less than 0.35 eV below the conduction-band bottom, its energy is below zero, so it would form until it had pushed the Fermi level back.", "HSE06 often makes so wide a gap too narrow, by a few tenths of an eV or, in the widest, by over 2 eV, so levels may lie further from one edge or both than is given, and one just inside the true gap may be missed. The edges' error also passes into the formation energies of charged states, and of those with a shallow or localised carrier."]}, "run_times": {"this_property": ["Our DFT code, r²SCAN single point (22 atoms, 36 k-points): 17 s on 4 vCPUs (AMD EPYC).", "Our DFT code, r²SCAN single point (22 atoms, 144 k-points): 12 s on 16 vCPUs (AMD EPYC).", "Our DFT code, r²SCAN single point with band energies, 2 runs (22 atoms, 36 k-points): 7 s (bands at 29 k-points) and 14 s (bands at 131 k-points) on 16 vCPUs (AMD EPYC).", "Our DFT code, HSE06 single point with band energies (22 atoms, 20 k-points, bands at 2 k-points): 46 s on 16 vCPUs (AMD EPYC).", "Our DFT code, r²SCAN single point with band energies (22 atoms, 96 k-points, bands at 4 k-points): 9 s on 16 vCPUs (AMD EPYC).", "Our DFT code, r²SCAN DFPT Γ-point phonons, permittivity and Born charges with their ground state (22 atoms, 36 k-points, further k-points of its own for the field's response): 41 s on 16 vCPUs (AMD EPYC).", "pydefect, finite-size charge corrections, 8 runs: 2 to 4 s each on 4 vCPUs, summing to 23 s.", "Its runs, timed or not, include those on the perfect crystal, and any on an element, but not those behind its hull of competing phases."]}}